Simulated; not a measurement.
{"series": "Rh(acac)(CO)2* → Rh(acac)(CO)* + CO* (acac is acetylacetonate, C5H7O2) on Rh(211)", "what_changes": "the layer that covers the face", "about": "These values are gathered from the members' own records, and the series may have further members that aren't given here. A pair of members is compared in the methods that have both. The methods disagree on it if two put it in opposite orders, each by more than any stated margin, and it's otherwise too close to tell if one is within that margin. Signs are counted likewise. A percentage is null where the mean size is within the margin. Agreement between methods doesn't show that they're right.", "quantities": [{"quantity": "the top above the free molecule, in eV", "methods_and_checks": ["Plane-wave PAW DFT. rev-vdW-DF2 made the structures and vibrations, from starts that learned potentials proposed, and r²SCAN+rVV10, optB88-vdW and RPBE are single points on those structures. optB88-vdW is close kin to rev-vdW-DF2, so their agreement shows little. RPBE has no dispersion, so it binds large fragments too weakly, to the slab and to each other. A star marks what is adsorbed. Energies are electronic, with no zero-point energy unless they say so. PET-MAD ran with D3 dispersion. A covered cell keeps its whole layer, and no barrier to getting through that is counted. Against 15 barriers of small molecules on Ru, Rh, Ir and NiAl, derived from measurements (three are those of functionals that match molecular beams, one of them RPBE), the mean absolute error was 0.41 eV (46% of the mean size) in rev-vdW-DF2, 0.50 (55%) in r²SCAN+rVV10, 0.35 (39%) in optB88-vdW and 0.16 (18%) in RPBE. On average rev-vdW-DF2 put the 7 from the gas 0.56 eV (77%) too low, the 5 splittings on the surface 0.29 eV (31%) too low and the 3 recombinations 0.28 eV (22%) too high. In rev-vdW-DF2, 29 differences between them of over 0.2 eV (0.87 on average) were 58% off, and 86% had the right sign. So rev-vdW-DF2 missed our pass mark (0.2 eV and 25%, with differences under 50% off and 85% right in sign). RPBE met it. Trends between faces are barely tested. No measured case had a halogen, a precursor or a large ligand, or was on Mo or a silicide. That check is of clean faces. Among spectators only two values were checked, water's binding among O on Ru and CO's barrier to burning among O on Rh (with 0.44 of a layer, against the measured 0.5), and the mean absolute error was 0.18 eV (20% of the mean size) in rev-vdW-DF2, 0.33 (37%) in r²SCAN+rVV10, 0.18 (21%) in optB88-vdW and 0.27 (30%) in RPBE. These are too few for a pass."], "members": [{"member": "none", "rev-vdW-DF2": -4.0, "r²SCAN+rVV10": -4.64, "optB88-vdW": -3.97, "RPBE": -1.61}, {"member": "acac*, 3 in the cell, or 1.7 a nm² (acac is acetylacetonate, C5H7O2)", "note": "Its own record lists doubts.", "rev-vdW-DF2": -2.57, "r²SCAN+rVV10": -3.23, "optB88-vdW": -2.71, "RPBE": 0.36}, {"member": "Si*, 8 in the cell, or 4.5 a nm²", "note": "Its own record lists doubts.", "r²SCAN+rVV10": -3.53, "optB88-vdW": -2.66, "RPBE": 0.11}, {"member": "Al*, 10 in the cell, or 5.6 a nm²", "note": "Its own record lists doubts.", "rev-vdW-DF2": -5.31, "r²SCAN+rVV10": -5.97, "optB88-vdW": -5.29, "RPBE": -2.57}, {"member": "CH3*, 10 in the cell, or 5.6 a nm²", "note": "Its own record lists doubts.", "rev-vdW-DF2": -2.19, "r²SCAN+rVV10": -2.76, "optB88-vdW": -2.25, "RPBE": 1.24}, {"member": "CO*, 13 in the cell, or 7.3 a nm²", "note": "Its own record lists doubts.", "rev-vdW-DF2": -2.18, "r²SCAN+rVV10": -2.92, "optB88-vdW": -2.17, "RPBE": 1.58}, {"member": "NH*, 14 in the cell, or 7.9 a nm²", "note": "Its own record lists doubts. ", "rev-vdW-DF2": -1.43, "r²SCAN+rVV10": -1.9, "optB88-vdW": -1.6, "RPBE": 0.58}, {"member": "O*, 14 in the cell, or 7.9 a nm²", "note": "Its own record lists doubts.", "rev-vdW-DF2": -0.69, "r²SCAN+rVV10": -1.46, "optB88-vdW": -0.79, "RPBE": 2.41}, {"member": "B*, 20 in the cell, or 11.2 a nm²", "note": "Its own record lists doubts.", "rev-vdW-DF2": -3.19, "r²SCAN+rVV10": -3.69, "optB88-vdW": -3.19, "RPBE": -1.02}, {"member": "H*, 20 in the cell, or 11.2 a nm²", "note": "Its own record lists doubts.", "rev-vdW-DF2": -2.89, "r²SCAN+rVV10": -3.64, "optB88-vdW": -2.74, "RPBE": -0.23}]}]}